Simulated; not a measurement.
{"formula": "CuAg3", "space_group": "C2/m", "property": "electric field gradients and quadrupole couplings", "method": {"name": "r²SCAN", "program": "dft", "known_error": "In our tests on 74 crystals, 83 quadrupole couplings of various elements lay typically 10% from the measured ones, and within 25% four times in five, though small ones can be far off."}, "notes": ["The gradients are for atoms at rest. Vzz is the tensor's principal value of largest size. A coupling is the size of eQVzz/h, for the isotope's tabulated quadrupole moment Q (Stone, IAEA, INDC(NDS)-0833, 2021). A site's number counts its element's sites in the structure's order."], "caution": "Some of these results are doubtful; see the notes after them.", "structure": {"cell": {"a": 9.554, "b": 2.866, "c": 9.552, "beta": 104.38}, "sites": [["Cu", "4i", 0.1474, 0, 0.4395], ["Ag", "4i", 0.1193, 0, 0.9311], ["Ag", "4i", 0.3581, 0, 0.7987], ["Ag", "4i", 0.4034, 0, 0.3418]], "relaxed_in": "r²SCAN", "starting_structure": "a calculated one from the Open Quantum Materials Database"}, "values": {"sites": {"Cu": {"Vzz_1e21_V_per_m2": 0.25, "asymmetry": 0.37, "Vzz_axis": "at 54° to its shortest bond (to Cu)", "isotope": "63Cu", "quadrupole_coupling_size_MHz": 1.33, "highest_NQR_line_MHz": 0.681}, "Ag1": {"Vzz_1e21_V_per_m2": 0.47, "asymmetry": 0.9}, "Ag2": {"Vzz_1e21_V_per_m2": -0.65, "asymmetry": 0.75}, "Ag3": {"Vzz_1e21_V_per_m2": -1.11, "asymmetry": 0.46}}}, "ground_state": {"method": "r²SCAN", "program": "dft", "energy_above_hull_meV_per_atom": 57, "magnetic_order": "none"}, "notes_on_the_results": {"notes": ["At Cu, a coarser mesh of k-points changes the gradient by 22%.", "By Löwdin's projections, Cu's d orbitals hold 9.84 electrons, and dxy + dx²−y² − (dxz + dyz)/2 − dz² is 0.00, with z along the axis of Vzz. These counts move charge from anions to cations, so they compare only between sites with like neighbours, and to about 0.03 electron. A positive imbalance makes Vzz more positive, but uneven p orbitals, which aren't counted, often outweigh it.", "At Ag1, Ag2 and Ag3, a coarser mesh of k-points may change the gradient by up to a quarter, or by 0.04 × 10²¹ V/m² where it is small.", "Where the asymmetry is near 1, Vzz's sign and axis say little.", "The remaining notes are on the crystal's structure and ground state.", "Another structure of this formula, one from OQMD in space group P4/nmm, lies 14 meV per atom below the crystal."]}, "run_times": {"this_property": ["r²SCAN single point with electric field gradients, 2 runs (8 atoms): 30 s (1,800 k-points) and 46 s (3,240 k-points) on 16 vCPUs (Intel Xeon).", "r²SCAN single point (8 atoms, 864 k-points): 20 s on 16 vCPUs (Intel Xeon).", "Together these used 26 vCPU-minutes."]}}